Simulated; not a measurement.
{"subject": "A step of wet etching: the Si–O bond of Si(OH)₃–OSi(OH)₃, attacked in water by water, with 1 further water molecule", "context": "The cluster is a free molecule that stands for one site of SiO₂, with no lattice to hold it. The etchant is met in rinses and every aqueous bath. Clusters and etchants are crossed systematically, so this needn't be a workable etch, and one step's rate isn't a film's etch rate.", "cluster_smiles": "O[Si](O)(O)[O:2][Si:1](O)(O)O", "etchant_smiles": "[OH2:3]", "numbered_atoms": "1 is the centre, 2 leaves it, and 3 or an atom like it attacks. Protons on N, O, S and halogens are free to move, so the names are of the starting forms.", "total_charge": 0, "method": {"search": "A learned potential (OrbMol-v2), with a correction for the solvent that we fitted to DFT, searched at random for the complexes, intermediates and saddles, with protons passing directly or by way of the other molecules. It kept only paths on which the named etchant breaks the named bond, though a water may bind the centre too, and which leave the cluster's other bonds whole. So an attack by another of the molecules, on another bond or on a capping group may be faster. Most of that search ran on a quicker network that we taught to copy the potential, which then refined the lowest. All structures are closed shells, so no path by way of radicals, or of the solid's own electrons and holes, was searched.", "structures_and_vibrations": "B3LYP-D4 in PySCF, in a C-PCM continuum of water with SMD's radii (but at least 2 Å for metals), then converged the lowest candidates, followed each saddle downhill to both its ends by relaxations in short steps, and gave the vibrations, by differences of its forces. Its basis is def2-SVP on H to F, and def2-TZVP on heavier atoms without the main groups' f functions, with diffuse functions on N, chalcogens and halogens. Every structure, vibration and energy here is from DFT or beyond. ", "energies": "Final energies are single points by PySCF, in the def2-TZVPD basis with density fitting, in SMD's continuum of water at 25 °C, with SMD18's radii for Br and I and at least 2 Å for each metal. Elements past Kr have def2's scalar-relativistic core potentials, and there is no other relativity, no spin–orbit coupling and no counterpoise correction. The second continuum is C-PCM, with 1.2 times the van der Waals radii (1.32 Å for H, and at least 2.4 Å for metals) and no surface tensions. The values in a vacuum are on the same structures. There most ions with two or more negative charges don't bind their last electrons, which only the basis holds in. CCSD(T) is a composite estimate of its basis limit in a vacuum, with ωB97M-V's solvation energy added: Hartree–Fock in quadruple zeta, MP2's correlation extrapolated from triple and quadruple zeta (both by PySCF), and Psi4's DLPNO-CCSD(T) less its local MP2 in triple zeta, with its normal cut-offs, but for a tight one on pairs and looser ones on triples. The bases are jun-cc-pV(n+d)Z for H, B to F and Al to Cl, cc-pwCVnZ for the d block, and aug-cc-pwCVnZ less its highest diffuse shell for the heavier p block, with core potentials from Cu on. The d block's outer cores and the heavier p block's d shells are correlated, and other cores are frozen. On 14 small reactions of ours, the local approximation was 0.014 eV (0.6% of their mean size) from canonical CCSD(T) on average, and at most 0.04 eV (3%), and bound every complex a little too weakly.", "charges_and_bond_orders": "Charges, Wiberg's bond orders (both in intrinsic atomic orbitals) and frontier levels are ωB97M-V's in SMD. Atoms are numbered by their lines in that point's own structure, and angles are in degrees.", "free_energies": "A free energy adds to each method's energy the zero-point and thermal terms of a rigid rotor and harmonic oscillator, with Grimme's free-rotor entropy for soft modes, at 1 mol/L. Each state is the lowest arrangement that was found for it, with no symmetry number or entropy of conformers, so values are for one bond. Changes of conformer and of hydrogen bonds, the moves of protons away from an intermediate's centre or within the reactants' and products' complexes, and a metal's uptake of water are all taken to be fast.", "barriers_and_rates": "The barrier is the largest rise in free energy along the path, from the separate reactants, their complex, or any intermediate that is reached before that rise's top. B3LYP-D4, with estimated thermal terms, judges which minima off the path are so reached. But where such a minimum seemed deep enough to raise the barrier, and its way in lay within about 30 kJ/mol of that top, ωB97M-V at 25 °C settles it for all methods. Every method's barrier is along the path that is lowest by ωB97M-V, which needn't be its own lowest. Rates are Eyring's, with no tunnelling or recrossing. The continuum is that of pure water at 25 °C at every temperature, which is a rough stand-in for a hot or concentrated bath, and its own entropy is counted in the energy. Bringing molecules together costs a gas's entropy here, so a barrier from the separate reactants probably grows too fast with temperature, by roughly 15 kJ/mol in 100 K, and these rates give no reliable activation energy."}, "known_errors": "These calculations missed their check against measurements, in every method. On 31 measured rates of molecules in water, ωB97M-V's barriers are 13 kJ/mol (17%) off on average, which is over a hundredfold in rate. It orders 49 of 53 clearly different pairs of molecules' rates rightly, but its differences are about as far off as the measured ones are large. Against 19 etch rates of Si, Ge and their compounds, each taken as one site's barrier, it's 27 kJ/mol (30%) off, and orders only 16 of 21 clear pairs rightly, so it doesn't predict selectivities. Its 22 activation energies are 30 kJ/mol (51%) too low on average. No molecule tested an oxidation, fluoride's attack on Si, or any bond of Si or Ge but Si–O, and nothing tested HfO₂, ZrO₂, a low-k film or any III–V compound but AlN. For Si–O bonds, ωB97M-V's barriers are 13 kJ/mol (19%) too high on average for four methylsiloxanes with H₃O⁺ and OH⁻, but 30 (30%) too low against six etch rates of silica. In our own tests, three new searches in place of the one, with an earlier and less thorough way of following them up, moved 102 barriers by 4 kJ/mol (6%) on average, 13 of them by over 10, and by at most 26. Converging and vibrating the structures again in a triple-zeta basis on every atom moved 21 smaller cases' barriers by 1.2 kJ/mol (1.4%) on average, and by at most 4. The forces leave out the grid's response. Adding it, on a finer grid, moved 34 structures' free energies by 0.3 kJ/mol on average (0.4% of a typical barrier), and by at most 3.", "separate_reactants": {"about": "The zero of every level is the cluster alone at 1 mol/L, and the etchant together with its waters at 27.7 mol/L, which is pure water's 55.3 shared among such clusters, each in the continuum.", "cluster": {"centre": "Si6", "centre's_charge": 1.98, "centre's_neighbours": [{"atoms": "Si6–O5", "group": "O(Si), which leaves", "length_ang": 1.624, "bond_order": 0.7, "charge": -1.03, "hydrogen_bonds_accepted": 0}, {"atoms": "Si6–O7", "group": "OH", "length_ang": 1.631, "bond_order": 0.75, "charge": -0.92, "hydrogen_bonds_accepted": 0, "angle_from_the_leaving_atom": 113}, {"atoms": "Si6–O8", "group": "OH", "length_ang": 1.633, "bond_order": 0.75, "charge": -0.92, "hydrogen_bonds_accepted": 0, "angle_from_the_leaving_atom": 106}, {"atoms": "Si6–O9", "group": "OH", "length_ang": 1.634, "bond_order": 0.76, "charge": -0.92, "hydrogen_bonds_accepted": 0, "angle_from_the_leaving_atom": 110}], "highest_filled_eV": -11.518, "lowest_empty_eV": 0.468}, "etchant_with_its_waters": {"molecules": "2 H₂O", "highest_filled_eV": -11.431}}, "mechanism": "associative: the centre takes a new group, and the bond breaks afterwards", "lowest_path_found": [{"point": "the reactants' complex", "molecules": "Si₂H₆O₇ + 2 H₂O", "free_energy_at_25_C_kJ_per_mol": {"ωB97M-V": 3.2, "PBE0-D3(BJ)": -2.0, "r²SCAN-D4": -2.6, "LC-ωPBE-D3(BJ)": 5.8, "CCSD(T)": 5.4, "ωB97M-V in C-PCM": 3.6}, "energy_without_thermal_terms_by_ωB97M-V_kJ_per_mol": -50.4, "centre": "Si6", "centre's_charge": 1.96, "centre's_neighbours": [{"atoms": "Si6–O5", "group": "O(Si), which leaves", "length_ang": 1.632, "bond_order": 0.7, "charge": -1.03, "hydrogen_bonds_accepted": 0}, {"atoms": "Si6–O7", "group": "OH", "length_ang": 1.63, "bond_order": 0.77, "charge": -0.94, "hydrogen_bonds_accepted": 0, "angle_from_the_leaving_atom": 111}, {"atoms": "Si6–O8", "group": "OH", "length_ang": 1.628, "bond_order": 0.77, "charge": -0.94, "hydrogen_bonds_accepted": 0, "angle_from_the_leaving_atom": 110}, {"atoms": "Si6–O9", "group": "OH", "length_ang": 1.637, "bond_order": 0.74, "charge": -0.92, "hydrogen_bonds_accepted": 0, "angle_from_the_leaving_atom": 110}]}, {"point": "saddle 1", "what": "Between the two ends of its descents, Si6–O11 forms.", "unstable_mode_per_cm": "137i", "that_mode_mostly_changes": ["Si6–O11"], "free_energy_at_25_C_kJ_per_mol": {"ωB97M-V": 58.2, "PBE0-D3(BJ)": 60.7, "r²SCAN-D4": 55.7, "LC-ωPBE-D3(BJ)": 64.5, "CCSD(T)": 64.4, "ωB97M-V in C-PCM": 54.5}, "energy_without_thermal_terms_by_ωB97M-V_kJ_per_mol": -0.4, "centre": "Si6", "centre's_charge": 1.91, "centre's_neighbours": [{"atoms": "Si6–O5", "group": "O(Si), which leaves", "length_ang": 1.643, "bond_order": 0.68, "charge": -1.02, "hydrogen_bonds_accepted": 0}, {"atoms": "Si6–O7", "group": "OH", "length_ang": 1.653, "bond_order": 0.73, "charge": -0.91, "hydrogen_bonds_accepted": 0, "angle_from_the_leaving_atom": 117}, {"atoms": "Si6–O8", "group": "OH", "length_ang": 1.647, "bond_order": 0.75, "charge": -0.91, "hydrogen_bonds_accepted": 0, "angle_from_the_leaving_atom": 116}, {"atoms": "Si6–O9", "group": "OH", "length_ang": 1.693, "bond_order": 0.66, "charge": -0.91, "hydrogen_bonds_accepted": 1, "angle_from_the_leaving_atom": 97}, {"atoms": "Si6–O11", "group": "OH₂", "length_ang": 2.29, "bond_order": 0.2, "charge": -0.74, "hydrogen_bonds_accepted": 0, "angle_from_the_leaving_atom": 79}]}, {"point": "intermediate 1", "what": "an adduct", "molecules": "Si₂H₈O₈ + H₂O", "free_energy_at_25_C_kJ_per_mol": {"ωB97M-V": 58.1, "PBE0-D3(BJ)": 59.2, "r²SCAN-D4": 53.9, "LC-ωPBE-D3(BJ)": 62.2, "CCSD(T)": 64.7, "ωB97M-V in C-PCM": 55.2}, "energy_without_thermal_terms_by_ωB97M-V_kJ_per_mol": -4.6, "centre": "Si6", "centre's_charge": 1.89, "centre's_neighbours": [{"atoms": "Si6–O5", "group": "O(Si), which leaves", "length_ang": 1.661, "bond_order": 0.65, "charge": -1.03, "hydrogen_bonds_accepted": 0}, {"atoms": "Si6–O7", "group": "OH", "length_ang": 1.664, "bond_order": 0.72, "charge": -0.92, "hydrogen_bonds_accepted": 0, "angle_from_the_leaving_atom": 118}, {"atoms": "Si6–O8", "group": "OH", "length_ang": 1.658, "bond_order": 0.73, "charge": -0.91, "hydrogen_bonds_accepted": 0, "angle_from_the_leaving_atom": 117}, {"atoms": "Si6–O9", "group": "OH", "length_ang": 1.724, "bond_order": 0.62, "charge": -0.91, "hydrogen_bonds_accepted": 1, "angle_from_the_leaving_atom": 94}, {"atoms": "Si6–O10", "group": "OH₂", "length_ang": 2.027, "bond_order": 0.31, "charge": -0.7, "hydrogen_bonds_accepted": 0, "angle_from_the_leaving_atom": 86}]}, {"point": "saddle 2", "what": "Between the two ends of its descents, Si6–O5 breaks, H18 moves from O10 to O5 and H20 moves from O11 to O10.", "unstable_mode_per_cm": "207i", "that_mode_mostly_changes": ["O11–H20", "O5–H18", "O10–H20"], "free_energy_at_25_C_kJ_per_mol": {"ωB97M-V": 108.0, "PBE0-D3(BJ)": 104.3, "r²SCAN-D4": 95.8, "LC-ωPBE-D3(BJ)": 108.6, "CCSD(T)": 117.2, "ωB97M-V in C-PCM": 110.7}, "energy_without_thermal_terms_by_ωB97M-V_kJ_per_mol": 45.3, "centre": "Si6", "centre's_charge": 1.88, "centre's_neighbours": [{"atoms": "Si6–O5", "group": "O(Si), which leaves", "length_ang": 1.803, "bond_order": 0.49, "charge": -1.02, "hydrogen_bonds_accepted": 1}, {"atoms": "Si6–O7", "group": "OH", "length_ang": 1.691, "bond_order": 0.68, "charge": -0.9, "hydrogen_bonds_accepted": 1, "angle_from_the_leaving_atom": 88}, {"atoms": "Si6–O8", "group": "OH", "length_ang": 1.687, "bond_order": 0.67, "charge": -0.9, "hydrogen_bonds_accepted": 1, "angle_from_the_leaving_atom": 88}, {"atoms": "Si6–O9", "group": "OH", "length_ang": 1.741, "bond_order": 0.61, "charge": -0.95, "hydrogen_bonds_accepted": 0, "angle_from_the_leaving_atom": 177}, {"atoms": "Si6–O11", "group": "OH", "length_ang": 1.725, "bond_order": 0.6, "charge": -0.81, "hydrogen_bonds_accepted": 1, "angle_from_the_leaving_atom": 86}], "other_changing_bonds": [{"atoms": "O5–H18", "length_ang": 1.639, "bond_order": 0.13}, {"atoms": "O10–H20", "length_ang": 1.103, "bond_order": 0.53}, {"atoms": "O11–H20", "length_ang": 1.345, "bond_order": 0.29}]}, {"point": "the products' complex", "molecules": "2 SiH₄O₄ + H₂O", "free_energy_at_25_C_kJ_per_mol": {"ωB97M-V": 21.4, "PBE0-D3(BJ)": 14.8, "r²SCAN-D4": 13.3, "LC-ωPBE-D3(BJ)": 23.9, "CCSD(T)": 24.3, "ωB97M-V in C-PCM": 20.3}, "energy_without_thermal_terms_by_ωB97M-V_kJ_per_mol": -30.5, "centre": "Si6", "centre's_charge": 1.95, "centre's_neighbours": [{"atoms": "Si6–O5", "group": "OH(Si), which leaves", "length_ang": 3.661, "bond_order": 0, "charge": -0.89, "hydrogen_bonds_accepted": 1}, {"atoms": "Si6–O7", "group": "OH", "length_ang": 1.656, "bond_order": 0.69, "charge": -0.89, "hydrogen_bonds_accepted": 1}, {"atoms": "Si6–O8", "group": "OH", "length_ang": 1.627, "bond_order": 0.77, "charge": -0.94, "hydrogen_bonds_accepted": 0}, {"atoms": "Si6–O9", "group": "OH", "length_ang": 1.625, "bond_order": 0.78, "charge": -0.94, "hydrogen_bonds_accepted": 0}, {"atoms": "Si6–O10", "group": "OH", "length_ang": 1.633, "bond_order": 0.76, "charge": -0.91, "hydrogen_bonds_accepted": 0}], "imaginary_modes_counted_as_real_per_cm": ["12i"]}], "barrier": {"at_25_C_kJ_per_mol": {"ωB97M-V": 108.0, "PBE0-D3(BJ)": 106.3, "r²SCAN-D4": 98.4, "LC-ωPBE-D3(BJ)": 108.6, "CCSD(T)": 117.2, "ωB97M-V in C-PCM": 110.7}, "range_over_the_methods_kJ_per_mol": 18.8, "that_range_as_percent_of_ωB97M-V's_barrier": 17, "by_ωB97M-V_it_runs": "from the separate reactants to saddle 2", "its_parts_by_ωB97M-V_kJ_per_mol": {"energy_in_a_vacuum": 40.1, "the_continuum": 5.1, "zero_point_energy": 14.4, "thermal_enthalpy": -10.1, "minus_T_times_entropy": 58.4}, "the_same_rise_by_the_structures'_B3LYP-D4_kJ_per_mol": 114.0}, "rates": [{"celsius": 25, "barrier_by_ωB97M-V_kJ_per_mol": 108.0, "log10_of_the_rate_per_second_in_pure_water": {"ωB97M-V": -6.1, "PBE0-D3(BJ)": -5.8, "r²SCAN-D4": -4.5, "LC-ωPBE-D3(BJ)": -6.2, "CCSD(T)": -7.7, "ωB97M-V in C-PCM": -6.6}}, {"celsius": 80, "barrier_by_ωB97M-V_kJ_per_mol": 118.5, "log10_of_the_rate_per_second_in_pure_water": {"ωB97M-V": -4.7, "PBE0-D3(BJ)": -4.1, "r²SCAN-D4": -2.9, "LC-ωPBE-D3(BJ)": -4.7, "CCSD(T)": -6.0, "ωB97M-V in C-PCM": -5.1}}, {"celsius": 160, "barrier_by_ωB97M-V_kJ_per_mol": 133.9, "log10_of_the_rate_per_second_in_pure_water": {"ωB97M-V": -3.2, "PBE0-D3(BJ)": -2.7, "r²SCAN-D4": -1.7, "LC-ωPBE-D3(BJ)": -3.3, "CCSD(T)": -4.3, "ωB97M-V in C-PCM": -3.5}}], "net_reaction": {"about": "That bond's reaction with the neutral reagent, between separate molecules in the continuum with no explicit water, each at 1 mol/L but for water, which is pure. Against eight measured equilibria, ωB97M-V's net reactions are 28 kJ/mol (109%) too favourable for the four in which HF replaces a borate's OH, and 6 (47%) off on average for the rest.", "smiles": "O + O[Si](O)(O)O[Si](O)(O)O >> O[Si](O)(O)O + O[Si](O)(O)O", "free_energy_at_25_C_kJ_per_mol": {"ωB97M-V": 0.0, "PBE0-D3(BJ)": 0.2, "r²SCAN-D4": -0.7, "LC-ωPBE-D3(BJ)": 1.8, "CCSD(T)": 1.7, "ωB97M-V in C-PCM": 1.0}, "energy_without_thermal_terms_by_ωB97M-V_kJ_per_mol": 18.4}, "other_saddles_or_held_points": {"about": "These are the structures' own B3LYP-D4 energies, with no thermal terms, above the reactants' complex. None is on the paths above.", "list": [{"between": ["the reactants' complex", "an adduct"], "is_a_saddle": true, "energy_kJ_per_mol": 110.3, "changing_bonds_ang": ["O–H 1.18", "O–H 1.25"]}, {"between": ["the products' complex", "an adduct"], "is_a_saddle": true, "energy_kJ_per_mol": 134.3, "changing_bonds_ang": ["O–Si 1.93"]}, {"between": ["the products' complex", "an adduct"], "is_a_saddle": true, "energy_kJ_per_mol": 135.8, "changing_bonds_ang": ["O–Si 2.33", "O–H 1.02"]}, {"between": ["the reactants' complex", "an adduct"], "is_a_saddle": true, "energy_kJ_per_mol": 144.7, "changing_bonds_ang": ["O–H 1.15", "O–H 1.73", "O–H 1.28"]}]}, "starts_in_the_search": 9100, "series": ["Si–OSi(OH)₃, with OH or F on the centre, in which what changes is the number of F groups on the centre", "Si(OH)–OSi(OH)₃, with OH or OSi(OH)₃ on the centre, in which what changes is the number of OSi(OH)₃ groups on the centre", "Si(OH)₃ bound to another Si through O, in which what changes is the group that leaves", "Si(OH)₃ bound to a glass's dopant through O, in which what changes is the group that leaves", "Si–OSi(OH)₃, with OH or CH₃ on the centre, in which what changes is the number of CH₃ groups on the centre", "M(OH)₃–OM(OH)₃, in which what changes is the element M", "M(OH)₃–OSi(OH)₃, in which what changes is the element M", "Si(OH)₃–OSi(OH)₃ with each etchant"], "structures_ang": {"the separate cluster": ["O -1.557 0.473 2.389", "Si -0.546 -0.387 1.442", "O -1.241 -1.705 0.764", "O 0.661 -0.760 2.476", "O -0.027 0.503 0.187", "Si 0.542 0.548 -1.333", "O -0.601 0.223 -2.450", "O 1.672 -0.627 -1.416", "O 1.112 2.045 -1.658", "H -2.380 0.815 2.008", "H -1.608 -2.391 1.341", "H 1.400 -1.299 2.157", "H -1.300 0.872 -2.620", "H 2.145 -0.771 -2.250", "H 1.728 2.463 -1.038"], "the reactants' complex": ["O -2.807 -1.020 1.028", "Si -1.198 -0.911 0.751", "O -0.824 -2.049 -0.353", "O -0.427 -1.195 2.158", "O -0.823 0.569 0.176", "Si 0.284 1.590 -0.451", "O 1.420 1.959 0.658", "O 0.962 0.932 -1.776", "O -0.435 2.985 -0.917", "O 2.132 -0.194 2.207", "O -0.428 -1.137 -2.903", "H -3.192 -0.487 1.741", "H -0.726 -1.778 -1.297", "H 0.513 -0.902 2.231", "H 1.756 1.224 1.226", "H 0.472 0.219 -2.253", "H -0.805 3.566 -0.235", "H 2.473 0.024 3.090", "H 2.803 -0.774 1.812", "H 0.076 -1.723 -3.491", "H -1.226 -0.899 -3.402"], "saddle 1": ["O 0.279 -0.821 2.590", "Si 1.124 -0.895 1.191", "O 2.728 -0.891 1.489", "O 0.827 -2.258 0.328", "O 0.654 0.325 0.231", "Si -0.670 1.270 -0.003", "O -2.008 0.551 -0.653", "O -0.381 2.826 -0.458", "O -1.105 1.415 1.627", "O 0.312 -1.736 -2.389", "O 0.034 0.972 -2.161", "H -0.387 -0.098 2.589", "H 3.082 -0.278 2.151", "H 1.194 -3.110 0.610", "H -2.691 0.321 -0.006", "H -0.489 3.475 0.255", "H -1.951 1.833 1.842", "H 0.467 -2.017 -1.461", "H -0.520 -2.164 -2.643", "H 0.110 -0.006 -2.313", "H -0.610 1.285 -2.815"], "intermediate 1": ["O 1.362 2.905 -0.137", "Si 0.393 1.674 -0.597", "O -1.103 2.225 -0.968", "O 1.151 0.954 -1.864", "O 0.258 0.517 0.527", "Si -0.842 -0.661 0.931", "O -1.260 -1.775 -0.232", "O -0.991 -1.025 2.542", "O -2.199 0.389 0.761", "O 0.766 -1.887 1.081", "O 2.150 -1.581 -1.167", "H 1.006 3.583 0.458", "H -1.795 1.714 -0.486", "H 1.494 1.483 -2.600", "H -2.046 -1.530 -0.741", "H -1.700 -0.537 2.985", "H -3.078 -0.014 0.808", "H 1.843 -0.719 -1.527", "H 1.355 -1.652 1.816", "H 1.325 -1.827 0.248", "H 1.910 -2.237 -1.840"], "saddle 2": ["O 1.082 0.067 -2.624", "Si -0.389 0.352 -1.946", "O -1.038 1.691 -2.625", "O -1.474 -0.839 -2.265", "O -0.197 0.484 -0.336", "Si 0.480 -0.757 0.782", "O -0.747 -1.804 0.274", "O 1.927 -0.672 -0.081", "O 1.193 -1.886 1.899", "O -0.814 2.403 1.207", "O 0.128 0.361 2.048", "H 1.711 -0.253 -1.941", "H -0.455 2.442 -2.810", "H -1.498 -1.474 -1.520", "H -0.662 -2.703 0.623", "H 2.602 -1.289 0.240", "H 0.609 -2.218 2.596", "H -0.730 1.878 0.344", "H -1.764 2.511 1.395", "H -0.418 1.566 1.807", "H 0.452 0.140 2.933"], "the products' complex": ["O -0.565 0.754 -2.152", "Si -1.419 -0.509 -1.593", "O -2.433 -0.196 -0.359", "O -2.307 -0.990 -2.876", "O -0.296 -1.631 -1.117", "Si 2.069 0.546 0.636", "O 1.261 1.623 -0.329", "O 2.153 -0.825 -0.236", "O 1.344 0.411 2.084", "O 3.581 1.037 1.007", "O -1.357 0.031 2.139", "H 0.119 1.139 -1.554", "H -2.063 -0.110 0.555", "H -3.055 -1.588 -2.733", "H 1.011 2.482 0.045", "H 1.310 -1.191 -0.596", "H 0.366 0.268 2.118", "H 4.224 1.154 0.293", "H -0.594 -2.401 -0.608", "H -1.779 0.762 2.620", "H -1.572 -0.763 2.656"]}, "run_times": ["search by a learned potential (OrbMol-v2) plus a model of solvation, 2 runs (15 to 21 atoms): 152 to 921 s each on 16 vCPUs (AMD EPYC).", "convergence of saddles, with the descents to their ends, by B3LYP-D4 in C-PCM water, in PySCF, 7 runs (21 atoms): 273 to 1,071 s each on 8 vCPUs (AMD EPYC, Intel Xeon).", "relaxation of the lowest candidates by B3LYP-D4 in C-PCM water, in PySCF, 4 runs (15 to 21 atoms): 225 to 308 s each on 8 vCPUs (AMD EPYC, Intel Xeon).", "vibrations by B3LYP-D4 in C-PCM water, in PySCF, 6 runs (15 to 21 atoms): 172 to 622 s each on 16 vCPUs (AMD EPYC, Intel Xeon).", "def2-TZVPD single points in PySCF, in four functionals in SMD water, and in ωB97M-V also in C-PCM and a vacuum, 14 runs (3 to 21 atoms): 18 to 703 s each on 4 vCPUs (AMD EPYC, Intel Xeon).", "search by a learned potential (OrbMol-v2) plus a model of solvation, 3 runs (3 to 9 atoms): 10 to 208 s each on 4 vCPUs (AMD EPYC).", "relaxation of the lowest candidates by B3LYP-D4 in C-PCM water, in PySCF, 3 runs (3 to 9 atoms): 16 to 57 s each on 4 vCPUs (AMD EPYC).", "vibrations by B3LYP-D4 in C-PCM water, in PySCF, 3 runs (3 to 9 atoms): 7 to 62 s each on 4 vCPUs (AMD EPYC)."]}